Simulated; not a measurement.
{"formula": "Sc2Au8Zn", "space_group": "Immm", "property": "Mössbauer parameters", "of": {"nucleus": "197Au"}, "method": {"name": "r²SCAN", "program": "dft", "known_error": "Those of linear gold(I) were 11 to 38% too small, and those of square-planar gold(III) up to 1.9 mm/s off, most of all where the measured one is near zero."}, "notes": ["Spin–orbit coupling is left out, which can move the gradients at and beside Au. In our tests it moved some heavy elements' by next to nothing, and Bi's in Bi₂Se₃ by over half.", "Where the asymmetry is near 1, the signs and Vzz's axis say little.", "The line was fitted to shifts from −1.47 to +2.45 mm/s, so one outside that range may be further off."], "values": {"sites": {"Au1": {"isomer_shift_mm_per_s": null, "quadrupole_splitting_mm_per_s": 0.67, "Vzz_1e21_V_per_m2": 5.71, "asymmetry": 0.82, "Vzz_axis": "along b (towards a neighbouring Au)"}, "Au2": {"isomer_shift_mm_per_s": null, "quadrupole_splitting_mm_per_s": 1.14, "Vzz_1e21_V_per_m2": 10.5, "asymmetry": 0.3, "Vzz_axis": "along a"}, "Au3": {"isomer_shift_mm_per_s": null, "quadrupole_splitting_mm_per_s": 1.75, "Vzz_1e21_V_per_m2": 16.0, "asymmetry": 0.44, "Vzz_axis": "at 85° to its shortest bond (to Zn)"}}}, "structure": {"cell": {"a": 4.717, "b": 6.417, "c": 13.092}, "sites": [["Sc", "4i", 0, 0, 0.1972], ["Au", "4g", 0, 0.2261, 0], ["Au", "4j", 0.5, 0, 0.3254], ["Au", "8l", 0, 0.2806, 0.3669], ["Zn", "2c", 0.5, 0.5, 0]], "relaxed_in": "r²SCAN", "starting_structure": "a calculated one from the Alexandria database"}, "ground_state": {"method": "r²SCAN", "program": "dft", "energy_above_hull_meV_per_atom": 55, "magnetic_order": "none"}, "notes_on_the_results": {"notes": ["The parameters are for atoms at rest. Velocities are for the γ ray of 77.3 keV. The splitting has the sign of eQVzz, for the ground level's tabulated quadrupole moment Q of +547 mb (Stone, IAEA, INDC(NDS)-0833, 2021). A site's number counts its element's sites in the structure's order.", "At Au1 the isomer shift comes out as +1.83 mm/s.", "At Au2 the isomer shift comes out as +1.77 mm/s.", "At Au3 the isomer shift comes out as +3.67 mm/s.", "By Löwdin's projections in the DFT code, Au1's d orbitals hold 9.73 electrons, and dxy + dx²−y² − (dxz + dyz)/2 − dz² is −0.03, with z along the axis of Vzz; Au2's d orbitals hold 9.70 electrons, and dxy + dx²−y² − (dxz + dyz)/2 − dz² is +0.01, with z along the axis of Vzz; Au3's d orbitals hold 9.69 electrons, and dxy + dx²−y² − (dxz + dyz)/2 − dz² is −0.02, with z along the axis of Vzz. These counts move charge from anions to cations, so they compare only between sites with like neighbours, and to about 0.03 electron. A positive imbalance makes Vzz more positive, but uneven p orbitals, which aren't counted, often outweigh it.", "The isomer shift is against a source in Pt, from the density at the nucleus by a straight line that is fitted to the measured shifts of 12 sites. It misses those by nearly a fifth of their range, so the shift isn't given as a value."]}, "run_times": {"this_property": ["r²SCAN single point with electric field gradients (11 atoms, 1,024 k-points): 2.0 min on 4 vCPUs (Intel Xeon).", "r²SCAN single point with electric field gradients on a coarser k-mesh as a check (11 atoms, 480 k-points): 22 s on 4 vCPUs (Intel Xeon).", "r²SCAN single point (11 atoms, 480 k-points): 71 s on 4 vCPUs (Intel Xeon).", "Together these used 14 vCPU-minutes."]}}